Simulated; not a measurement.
{"material": "amorphous Sb₂₄Ge₁₆Se₆₀", "family": "selector and phase-change alloys", "design": {"base": "Se", "second": "Ge", "second_percent": 16, "third": "Sb", "third_percent": 24, "fourth": null, "fourth_percent": 0}, "nominal_atomic_percent": {"Ge": 16.0, "Sb": 24.0, "Se": 60.0}, "method": "One cell of this glass, which learned potentials quenched from the melt and DFT then relaxed. One cell's values scatter about the glass's. The melts were cooled under a load, which was chosen to bring six trial glasses near their measured densities. So fast a quench leaves more disorder than a real glass has, and the composition may really crystallise or unmix. VASP then calculated the cells in r²SCAN+rVV10 at one k-point, without spin. A cell counts as relaxed if no force is over 0.15 eV/Å. A learned potential proposes how the ions follow a strain or a field, and directions in which it slides are pinned. That can leave one cell's modulus a fifth too high. The moduli are Voigt's averages, an upper bound. Neighbours are counted within 0.4 Å of the sum of their covalent radii but not across four-membered rings, and their means are over the atoms. The mean bond length averages each kind of bond's median. The formation energy is from the elements' crystals and molecules, whose runs had their own cutoff and k-meshes, with no correction. The electrons' responses are plain r²SCAN's. The spectrum is of independent electrons on a finer mesh, with the empty bands raised by HSE06's shift. Tauc's line is fitted where α is 100,000 to 400,000 per cm. The index is at 1550 nm, from that spectrum alone. The index leaves out the defects' absorption, below the Tauc gap or under 0.25 eV in r²SCAN. A nearly gapless cell's index can be a fifth from the others'.", "check_against_measurements": {"summary": "Against measurements on chalcogenide films and glasses, this method's mean error, and its root-mean-square error in a change, were: density 3% low and 4% (32 cases, and 1 with no value); Young's modulus 14% low and 20% (32 cases); index 7% high and 11% (18 cases); dielectric constant κ 4% high and 24% (8 cases, and 2 with no value); Tauc gap 22% low and 29% (27 cases). Over amorphous materials of all sorts, they were 1% high and 2% for 50 bond lengths, and 1% high and 13% for 53 coordination numbers. Between like materials the Tauc gap did no better than predicting no change. There were too few cases to judge dielectric constant κ. No formation energy or thermal conductivity was compared.", "properties": {"density": {"bar": "met", "least_change_taken_as_resolved": "10%"}, "Young's modulus": {"bar": "missed, with an error in a change of 20%, against a bar of 13% and 44% for predicting no change", "least_change_taken_as_resolved": "22%"}, "refractive index": {"bar": "missed, with an error in a change of 11%, against a bar of 3.5% and 22% for predicting no change", "least_change_taken_as_resolved": "13%"}, "mean bond length": {"bar": "missed, with an error in a change of 2.7% among films, against a bar of 2% and 22% for predicting no change", "least_change_taken_as_resolved": "4%"}, "mean coordination number": {"bar": "missed, with an error in a change of 13% (15% among films), against a bar of 10% and 69% for predicting no change", "least_change_taken_as_resolved": "17%"}}, "failed": {"Tauc gap, between like materials": "an error in a change of 29%, against a bar of 9% and 24% for predicting no change"}}, "atoms_in_the_cell": {"Ge": 16, "Sb": 24, "Se": 60}, "density_g_per_cm3": 4.886, "youngs_modulus_gpa": 20.281, "mean_coordination": 2.62, "mean_bond_length_angstrom": 2.534, "formation_energy_ev_per_atom": -0.182, "static_dielectric_constant": 16.808, "refractive_index": 3.063, "tauc_gap_ev": 1.361, "bulk_modulus_gpa": 17.366, "shear_modulus_gpa": 7.768, "electronic_dielectric_constant": 8.907, "hse06_gap_between_levels_at_gamma_ev": 1.184, "failures": [], "structure_from_the_learned_potential": {"cubic_cell_side_angstrom": 14.502, "positions_angstrom": {"Ge": [[13.365, 8.575, 3.681], [1.428, 6.868, 5.482], [11.409, 1.418, 2.423], [6.214, 6.472, 4.33], [2.066, 11.225, 10.475], [9.42, 14.346, 4.184], [10.582, 4.436, 1.018], [10.793, 5.051, 8.204], [1.953, 2.869, 0.984], [13.478, 2.564, 8.032], [7.568, 12.311, 1.922], [1.134, 3.082, 10.898], [4.589, 3.955, 10.212], [4.213, 13.702, 1.015], [1.29, 10.575, 2.168], [10.969, 7.394, 13.267]], "Sb": [[8.517, 2.824, 10.178], [13.884, 13.415, 2.276], [4.238, 2.226, 13.171], [13.432, 13.087, 9.621], [0.293, 9.507, 8.033], [5.044, 10.772, 0.526], [6.743, 9.901, 9.281], [4.155, 8.506, 12.014], [8.23, 6.806, 0.66], [11.794, 11.204, 5.027], [13.052, 11.002, 13.991], [2.85, 3.242, 7.316], [10.3, 11.334, 11.38], [6.878, 9.709, 6.365], [13.726, 4.391, 13.03], [8.159, 12.886, 7.368], [9.846, 8.446, 7.279], [5.751, 1.362, 7.912], [7.484, 14.114, 11.257], [0.33, 3.339, 4.34], [2.797, 7.089, 2.084], [5.504, 12.203, 4.929], [2.36, 13.205, 7.245], [8.714, 4.465, 5.051]], "Se": [[10.651, 4.322, 10.444], [8.309, 0.749, 6.109], [4.156, 1.457, 5.888], [2.821, 9.329, 0.559], [1.308, 13.454, 10.646], [2.619, 8.512, 4.235], [11.062, 6.795, 1.149], [8.175, 12.076, 12.675], [2.804, 4.916, 11.451], [4.196, 3.603, 0.901], [3.744, 1.68, 9.771], [13.089, 6.848, 12.336], [1.73, 1.612, 3.028], [5.189, 7.867, 9.769], [6.035, 10.342, 2.944], [4.972, 4.669, 8.002], [6.559, 4.091, 11.53], [0.393, 4.708, 0.855], [11.146, 10.739, 7.522], [0.334, 1.547, 6.28], [14.281, 12.829, 7.094], [12.998, 0.849, 0.789], [8.958, 8.616, 9.713], [8.532, 6.879, 4.01], [8.87, 12.057, 4.062], [14.23, 8.666, 1.476], [11.044, 8.932, 3.997], [12.028, 12.985, 12.533], [0.449, 9.549, 10.759], [9.1, 1.384, 12.26], [5.715, 0.155, 13.845], [11.622, 3.724, 3.009], [8.224, 4.241, 1.132], [4.003, 11.128, 11.792], [1.68, 7.282, 7.781], [9.446, 13.68, 9.461], [5.421, 7.57, 6.254], [5.92, 14.044, 2.777], [2.889, 12.233, 4.872], [11.641, 3.346, 6.747], [11.783, 0.235, 4.458], [8.916, 6.434, 12.633], [0.103, 4.381, 9.012], [11.936, 11.791, 1.715], [9.092, 0.892, 2.068], [13.722, 6.469, 4.717], [14.308, 10.293, 5.017], [5.65, 13.257, 8.195], [10.477, 9.708, 13.654], [11.396, 3.346, 13.6], [8.522, 5.355, 7.526], [12.824, 1.124, 9.825], [5.394, 6.888, 2.124], [0.84, 12.403, 0.317], [1.783, 1.312, 13.738], [2.577, 4.784, 4.946], [11.971, 7.092, 8.2], [2.764, 10.725, 8.181], [6.17, 4.125, 4.697], [6.272, 8.967, 13.531]]}}, "structure_relaxed_by_dft": {"cubic_cell_side_angstrom": 14.42, "positions_angstrom": {"Ge": [[13.352, 8.45, 3.537], [1.397, 6.696, 5.345], [11.337, 1.635, 2.411], [6.315, 6.35, 4.396], [2.227, 11.157, 10.508], [9.437, 14.321, 4.229], [10.522, 4.645, 0.663], [10.63, 4.857, 8.127], [2.295, 2.569, 1.386], [13.36, 2.46, 8.127], [7.57, 12.287, 2.058], [0.705, 3.513, 11.168], [4.496, 4.032, 10.208], [4.255, 13.361, 1.152], [1.43, 10.551, 2.12], [10.84, 7.589, 12.931]], "Sb": [[8.325, 2.848, 10.208], [13.792, 13.441, 2.333], [4.32, 2.156, 13.213], [13.432, 13.005, 9.817], [0.334, 9.563, 7.949], [5.304, 10.78, 0.589], [6.696, 9.834, 9.208], [3.84, 8.194, 11.719], [7.75, 7.017, 0.103], [11.922, 11.17, 4.987], [12.974, 11.091, 13.894], [2.487, 3.106, 7.461], [10.181, 11.454, 11.246], [6.76, 9.697, 6.293], [13.739, 5.219, 13.11], [8.101, 12.887, 7.476], [9.809, 8.308, 6.954], [5.65, 1.581, 7.964], [7.321, 14.156, 11.348], [0.278, 3.212, 4.045], [3.06, 7.056, 1.623], [5.425, 12.207, 5.019], [2.347, 13.175, 7.251], [8.624, 4.129, 5.032]], "Se": [[10.5, 4.232, 10.406], [8.326, 0.765, 6.162], [3.937, 1.375, 6.039], [2.989, 9.515, 0.435], [1.461, 13.392, 10.723], [2.658, 8.175, 3.992], [11.114, 6.933, 0.812], [8.065, 12.033, 12.616], [2.725, 5.095, 11.383], [4.609, 2.978, 1.26], [3.88, 1.676, 9.957], [12.6, 6.955, 11.496], [1.803, 1.213, 3.286], [5.149, 7.789, 9.559], [5.944, 10.369, 3.109], [4.831, 4.547, 7.942], [6.514, 4.372, 11.429], [0.922, 4.455, 1.772], [11.196, 10.52, 7.392], [0.379, 1.432, 6.545], [14.226, 12.514, 7.19], [13.065, 1.088, 0.904], [8.963, 8.562, 9.413], [8.657, 6.529, 3.971], [8.957, 12.022, 4.206], [14.261, 8.68, 1.356], [11.059, 9.014, 3.774], [11.917, 13.115, 12.437], [0.493, 9.586, 10.743], [8.847, 1.543, 12.418], [5.165, 14.111, 13.363], [11.387, 3.978, 2.822], [8.163, 4.427, 0.59], [4.205, 10.882, 11.771], [1.738, 7.265, 7.577], [9.424, 13.791, 9.51], [5.472, 7.469, 6.272], [6.056, 14.085, 2.757], [2.833, 12.145, 4.885], [11.497, 3.082, 6.78], [11.765, 0.46, 4.462], [8.75, 6.848, 12.137], [14.298, 4.461, 8.937], [11.766, 11.944, 1.588], [9.039, 0.946, 2.116], [13.607, 6.301, 4.547], [14.377, 10.074, 4.944], [5.635, 13.306, 8.289], [10.418, 9.88, 13.53], [11.729, 3.54, 13.359], [8.364, 5.083, 7.474], [12.792, 1.11, 10.024], [5.582, 6.894, 2.221], [0.863, 12.475, 0.392], [1.798, 1.581, 13.732], [2.425, 4.492, 5.093], [11.833, 6.872, 7.892], [2.834, 10.645, 8.19], [6.06, 4.0, 4.673], [5.217, 6.857, 13.532]]}}, "run_times": ["melt and quench on a learned NEP in LAMMPS, and an anneal on PET-MAD-S 1.6, 6 runs (100 atoms): 738 to 1,038 s each on 4 vCPUs (AMD EPYC, Intel Xeon).", "r²SCAN+rVV10 relaxation in VASP, 6 runs (100 atoms): 638 to 4,307 s each on 16 vCPUs (AMD EPYC, Intel Xeon).", "r²SCAN response to a field in VASP, 4 runs (100 atoms): 2,073 to 2,987 s each on 16 vCPUs (AMD EPYC, Intel Xeon).", "r²SCAN+rVV10 force constants in VASP, 4 runs (100 atoms): 579 to 727 s each on 16 vCPUs (AMD EPYC).", "r²SCAN+rVV10 elastic constants in VASP, 6 runs (100 atoms): 868 to 1,397 s each on 16 vCPUs (AMD EPYC).", "HSE06 levels in VASP, 4 runs (100 atoms): 180 to 241 s each on 16 vCPUs (AMD EPYC).", "r²SCAN optical spectrum in VASP, 4 runs (100 atoms): 613 to 719 s each on 16 vCPUs (AMD EPYC)."]}